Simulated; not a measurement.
{"formula": "La4Ga2O9", "space_group": "P2_1/c", "property": "dielectric response", "method": {"name": "r²SCAN perturbation theory, at 0 K", "program": "dft", "known_error": "In our tests against measurements, in r²SCAN, electronic permittivities of main-group and closed-shell compounds were typically 4% too high (65 crystals), and static ones under 20 were 4% off (85, mostly measured at room temperature)."}, "notes": ["The indices and the reflectance, at normal incidence, hold well below the gap and above the vibrations, and the polarisability is by Clausius and Mossotti's relation. A single permittivity is a mean over directions, and the single index and the reflectance follow from the mean electronic permittivity. The principal indices are listed lowest first, and the birefringence is their spread.", "Tensors have x along a and y in the plane of a and b, and a Born tensor is that of the atom at its site's listed position, with a row for each direction of the field. An element's sites are numbered in the structure's order.", "The listed frequencies are harmonic, at Γ and transverse, with each degenerate set given once. Stability away from Γ wasn't calculated.", "The remaining notes are on the crystal's structure and ground state.", "The gap in r²SCAN is typically 20 to 30% too narrow, by our tests."], "structure": {"cell": {"a": 7.985, "b": 11.212, "c": 11.615, "beta": 109.49}, "sites": [["La", "4e", 0.0222, 0.0982, 0.2867], ["La", "4e", 0.1665, 0.6233, 0.5734], ["La", "4e", 0.336, 0.1242, 0.915], ["La", "4e", 0.4745, 0.5847, 0.1915], ["Ga", "4e", 0.1537, 0.1894, 0.6185], ["Ga", "4e", 0.2787, 0.6922, 0.8704], ["O", "4e", 0.0707, 0.0094, 0.8992], ["O", "4e", 0.0659, 0.7479, 0.883], ["O", "4e", 0.1369, 0.2281, 0.4626], ["O", "4e", 0.2039, 0.037, 0.6776], ["O", "4e", 0.2675, 0.7194, 0.2333], ["O", "4e", 0.2769, 0.5365, 0.8237], ["O", "4e", 0.285, 0.2182, 0.2487], ["O", "4e", 0.4246, 0.0017, 0.105], ["O", "4e", 0.4234, 0.7329, 0.0222]], "relaxed_in": "r²SCAN", "starting_structure": "a measured one from the Crystallography Open Database"}, "values": {"static_permittivity": 16.0, "electronic_permittivity": 3.73, "ionic_permittivity": 12.2, "refractive_index": 1.93, "principal_refractive_indices": [1.919, 1.935, 1.939], "birefringence": 0.02, "reflectance_below_the_gap": 0.101, "electronic_polarisability_Å3_per_formula_unit": 27.9, "static_permittivity_tensor": [[18.7, 0, -0.2], [0, 14.8, 0], [-0.2, 0, 14.4]], "electronic_permittivity_tensor": [[3.73, 0, 0.02], [0, 3.76, 0], [0.02, 0, 3.69]], "born_charges_e": [{"site": "La1", "mean": 3.98, "tensor": [[3.91, -0.02, 0.03], [-0.01, 4.14, 0.53], [0.1, 0.66, 3.89]]}, {"site": "La2", "mean": 3.92, "tensor": [[3.99, 0.07, 0.06], [0.07, 3.91, 0.26], [0.05, 0.29, 3.88]]}, {"site": "La3", "mean": 3.97, "tensor": [[4.45, 0.09, 0.02], [0.09, 4.04, -0.37], [0.04, -0.33, 3.4]]}, {"site": "La4", "mean": 4.08, "tensor": [[4.63, 0.02, 0.06], [0.04, 4.1, -0.67], [0, -0.74, 3.52]]}, {"site": "Ga1", "mean": 2.71, "tensor": [[2.28, -0.22, 0.04], [-0.27, 2.76, -0.23], [-0.02, -0.36, 3.09]]}, {"site": "Ga2", "mean": 2.69, "tensor": [[2.29, -0.22, -0.01], [-0.28, 2.77, 0.3], [0.04, 0.34, 3.02]]}, {"site": "O1", "mean": -2.63, "tensor": [[-2.76, 0.08, 0.03], [0.03, -2.45, -0.16], [0.04, -0.14, -2.67]]}, {"site": "O2", "mean": -2.21, "tensor": [[-2.6, -0.01, 0.02], [0, -1.91, -0.11], [0, -0.16, -2.12]]}, {"site": "O3", "mean": -2.33, "tensor": [[-2.01, -0.31, 0.34], [-0.26, -2.17, -0.19], [0.22, -0.21, -2.81]]}, {"site": "O4", "mean": -2.27, "tensor": [[-2.29, 0.04, 0], [0.1, -2.73, 0.28], [0, 0.27, -1.81]]}, {"site": "O5", "mean": -2.38, "tensor": [[-2.37, 0.42, 0.32], [0.29, -2.56, 0.08], [0.18, 0.19, -2.2]]}, {"site": "O6", "mean": -2.29, "tensor": [[-2.32, 0.05, -0.05], [0.12, -2.81, -0.31], [-0.03, -0.32, -1.75]]}, {"site": "O7", "mean": -2.35, "tensor": [[-2.38, 0.5, -0.39], [0.38, -2.54, 0.12], [-0.24, -0.04, -2.14]]}, {"site": "O8", "mean": -2.59, "tensor": [[-2.71, -0.07, -0.04], [-0.01, -2.33, -0.2], [-0.06, -0.12, -2.74]]}, {"site": "O9", "mean": -2.3, "tensor": [[-2.11, -0.35, -0.44], [-0.3, -2.22, -0.06], [-0.31, 0.05, -2.57]]}], "infrared_active_frequencies_cm-1": [66, 71, 76, 86, 87, 90, 91, 99, 99, 106, 109, 110, 112, 113, 118, 123, 130, 131, 131, 140, 144, 155, 157, 165, 170, 175, 176, 185, 189, 192, 194, 196, 201, 206, 213, 221, 221, 229, 233, 241, 248, 251, 262, 267, 269, 272, 277, 282, 290, 290, 291, 298, 303, 309, 311, 316, 318, 321, 331, 333, 353, 354, 360, 369, 382, 402, 409, 453, 453, 462, 475, 476, 489, 575, 579, 599, 625, 631, 636, 638, 645, 693, 695, 696, 718, 767, 767], "permittivity_that_each_adds": [0.01, 0.12, 0.69, 0.25, 0.02, 0.07, 0.01, 0.07, 0.05, 0.0, 0.07, 0.0, 0.0, 0.79, 0.69, 0.0, 0.16, 0.05, 0.05, 0.0, 0.01, 0.13, 0.22, 0.04, 0.1, 0.19, 0.27, 0.56, 0.92, 0.11, 0.08, 0.22, 0.06, 0.12, 0.01, 0.0, 0.0, 0.03, 0.0, 0.13, 0.85, 0.1, 0.01, 0.31, 0.4, 0.38, 0.79, 1.2, 0.22, 0.05, 0.0, 0.03, 0.0, 0.36, 0.03, 0.0, 0.04, 0.01, 0.02, 0.03, 0.05, 0.05, 0.24, 0.03, 0.09, 0.01, 0.04, 0.0, 0.01, 0.08, 0.0, 0.03, 0.0, 0.06, 0.11, 0.07, 0.05, 0.02, 0.09, 0.0, 0.07, 0.01, 0.0, 0.0, 0.01, 0.0, 0.01], "other_optical_frequencies_cm-1": [65, 70, 70, 74, 77, 84, 86, 92, 95, 97, 98, 104, 104, 108, 113, 114, 119, 124, 130, 133, 136, 143, 145, 150, 150, 157, 166, 171, 171, 174, 183, 188, 191, 192, 205, 205, 212, 213, 220, 223, 234, 238, 250, 255, 257, 261, 267, 275, 278, 285, 285, 296, 297, 299, 310, 313, 314, 321, 330, 334, 340, 342, 344, 346, 351, 361, 363, 382, 408, 410, 455, 457, 464, 481, 482, 497, 577, 585, 591, 625, 626, 641, 642, 658, 658, 687, 699, 704, 766, 768], "highest_polar_longitudinal_frequency_cm-1": 772}, "ground_state": {"method": "r²SCAN", "program": "dft", "energy_above_hull_meV_per_atom": 0, "magnetic_order": "none"}, "notes_on_the_results": {"notes": ["Of the 12.2 that the ions add to the mean permittivity, 1.20 comes from the vibration at 282 cm⁻¹ (kinetic energy 85% O and 10% Ga). The lowest vibration that adds 0.1 or more is at 71 cm⁻¹ (88% La), and adds 0.12. The polar vibrations' mean frequency, weighted by what each adds and taken over inverse squares, is 157 cm⁻¹.", "The lowest optical vibration's kinetic energy is 62% La, 23% Ga and 15% O, and the highest one's 96% O.", "The structure's symmetry forbids piezoelectricity."]}, "run_times": {"this_property": ["r²SCAN DFPT Γ-point phonons, permittivity and Born charges with their ground state (60 atoms, 12 k-points, further k-points of its own for the field's response): 6.7 min on 16 vCPUs (AMD EPYC)."]}}